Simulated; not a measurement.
{"formula": "CuAg2", "space_group": "I4/mmm", "property": "optical response and colour of a metal", "method": {"name": "r²SCAN", "program": "dft", "known_error": "In our tests on 21 metals, its reflectance near 633 nm missed the measured one by 4 percentage points in the median, but by 19 to 28 in copper, TiN and AuAl₂, and in an earlier test by 38 in VN."}, "notes": ["The spectrum is that of independent particles, without local fields or spin–orbit coupling. The free electrons' damping isn't calculated, but taken as 0.1 eV. The transitions between bands are smeared by 0.1 eV, and their lifetimes, which would smooth peaks and dips, are left out.", "A reflectance is a flat surface's at normal incidence, and the colour is that of its mirror reflection in daylight. They and ε are means over polarisations. The film is free-standing and has that mean ε, and the sunlight is AM1.5G. The sphere is far smaller than the wavelength, and a value for a range is a mean over photon energy.", "r²SCAN puts the filled d bands of Cu and Ag too high, so any transitions from them begin too low, in a true metal by some tenths of an eV.", "The lowest plasmon is taken as the first energy at which ε₁ rises through zero with an ε₂ under 2, or under 5 if that zero is sharp."], "values": {"unscreened_plasma_energy_of_free_electrons_eV": 8.78, "least_unscreened_plasma_energy_over_polarisations_eV": 8.64, "polarisation_of_plasmon_and_onset": "none, as they are those of the mean ε", "lowest_plasmon_eV": null, "interband_onset_eV": null, "reflectance_percent": {"450 nm": 70, "550 nm": 82, "633 nm": 91, "650 nm": 91}, "permittivity_at_633_nm": {"ε1": -15, "ε2": 3.3}, "interband_ε2": {"0.5 eV": 8.7, "0.75 eV": 2.7, "1 eV": 5.4, "1.25 eV": 3.8, "1.5 eV": 1.7, "2 eV": 2.3, "3 eV": 2.8, "5 eV": 4.1}, "plasmonic_quality_−ε1/ε2_at_633_nm": 4.7, "colour_CIELAB": {"L*": 93, "a*": 2, "b*": 10, "C*": 10}, "sunlight_absorbed_by_an_opaque_piece_percent": 13, "daylight_through_a_10_nm_film_percent": 52, "width_of_hyperbolic_range_eV": 0.0, "absorption_of_a_small_sphere_in_water_um2_per_um3": {"400 to 700 nm": 38, "700 to 1350 nm": 0.76}, "mean_interband_ε2_from_800_to_2500_nm": 3.9}, "structure": {"cell": {"a": 2.887, "c": 33.161}, "sites": [["Cu", "2a", 0, 0, 0], ["Cu", "4e", 0, 0, 0.4586], ["Ag", "4e", 0, 0, 0.0941], ["Ag", "4e", 0, 0, 0.2189], ["Ag", "4e", 0, 0, 0.3434]], "relaxed_in": "r²SCAN", "starting_structure": "a calculated one from the Open Quantum Materials Database"}, "ground_state": {"method": "r²SCAN", "program": "dft", "energy_above_hull_meV_per_atom": 40, "magnetic_order": "none"}, "notes_on_the_results": {"notes": ["The free electrons' plasma energy is 8.78 eV (8.8 across c and 8.6 along c). The mean ε₁ first rises through zero at 3.77 eV, but with an ε₂ of 4.3 that is too damped to count as a plasmon. With such a loss a zero counts only if its width is under a fifth of its energy, and this one's width is 2.70 eV. The mean ε has no plasmon up to 24 eV.", "Up to 8 eV, the mean ε₂ of the transitions between bands has local peaks of 5.9 at 1.1 eV, 3.6 at 2.6 eV and 5.7 at 4.1 eV. It is already over 1 at 0.3 eV, the lowest energy that is looked at, so no onset is given.", "At 633 nm, depending on the polarisation, it reflects 92% across c and 89% along c, a contrast of 3 points.", "Between 0.5 and 5 eV, a small sphere of it in water absorbs with its most prominent peak at 3.14 eV, where its cross-section for each volume is 113 μm² per μm³ and ε is −3.0 + 2.8i for the polarisation that absorbs most. The sphere's plasmon needs ε₁ near −3.5 and a small ε₂.", "From 7.29 eV to 7.36 eV, ε₁ is negative for one polarisation and positive for another. But to count as hyperbolic it has to be larger in size than ε₂ in both, and no such range is 0.05 eV wide. Within that stretch it comes nearest at 7.32 eV, where ε is −0.04 + 2.1i across c and 0.03 + 2.1i along c."]}, "run_times": {"this_property": ["r²SCAN single point with independent-particle optics (9 atoms, 484 k-points, 242-point k-mesh for the optics, 133 bands, k·p interpolation between the k-points): 1.8 min on 4 vCPUs (AMD EPYC)."]}}